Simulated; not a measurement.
{"formula": "Sc3PdGa3", "space_group": "C2/m", "property": "optical response and colour of a metal", "method": {"name": "r²SCAN", "program": "dft", "known_error": "In our tests on 21 metals, its reflectance near 633 nm missed the measured one by 4 percentage points in the median, but by 19 to 28 in copper, TiN and AuAl₂, and in an earlier test by 38 in VN."}, "notes": ["The spectrum is that of independent particles, without local fields or spin–orbit coupling. The free electrons' damping isn't calculated, but taken as 0.1 eV. The transitions between bands are smeared by 0.1 eV, and their lifetimes, which would smooth peaks and dips, are left out.", "A reflectance is a flat surface's at normal incidence, and the colour is that of its mirror reflection in daylight. They and ε are means over polarisations. The film is free-standing and has that mean ε, and the sunlight is AM1.5G. The sphere is far smaller than the wavelength, and a value for a range is a mean over photon energy.", "The lowest plasmon is taken as the first energy at which ε₁ rises through zero with an ε₂ under 2, or under 5 if that zero is sharp. The strongest peak of energy loss can lie far higher. Over 8 eV ε₁ often grazes zero, so the plasmon can be many eV wide, and another zero could have counted. Its energy hasn't been tested against measurement."], "structure": {"cell": {"a": 10.135, "b": 4.126, "c": 13.443, "beta": 108.92}, "sites": [["Sc", "4i", 0.0281, 0, 0.38], ["Sc", "4i", 0.105, 0, 0.9255], ["Sc", "4i", 0.2305, 0, 0.2287], ["Pd", "4i", 0.2601, 0, 0.6128], ["Ga", "4i", 0.3682, 0, 0.4585], ["Ga", "4i", 0.3872, 0, 0.9245], ["Ga", "4i", 0.4833, 0, 0.7718]], "relaxed_in": "r²SCAN", "starting_structure": "a calculated one from the Alexandria database"}, "values": {"unscreened_plasma_energy_of_free_electrons_eV": 2.82, "least_unscreened_plasma_energy_over_polarisations_eV": 1.82, "polarisation_of_plasmon_and_onset": "in the direction in which the crystal conducts best", "lowest_plasmon_eV": 14.03, "interband_onset_eV": null, "reflectance_percent": {"450 nm": 42, "550 nm": 49, "633 nm": 52, "650 nm": 53}, "permittivity_at_633_nm": {"ε1": -2.7, "ε2": 14}, "interband_ε2": {"0.5 eV": 62, "0.75 eV": 50, "1 eV": 39, "1.25 eV": 31, "1.5 eV": 21, "2 eV": 14, "3 eV": 9.3, "5 eV": 10}, "plasmonic_quality_−ε1/ε2_at_633_nm": 0.19, "colour_CIELAB": {"L*": 76, "a*": 0, "b*": 8, "C*": 8}, "sunlight_absorbed_by_an_opaque_piece_percent": 44, "daylight_through_a_10_nm_film_percent": 34, "width_of_hyperbolic_range_eV": 0.0, "absorption_of_a_small_sphere_in_water_um2_per_um3": {"400 to 700 nm": 22, "700 to 1350 nm": 5.9}, "mean_interband_ε2_from_800_to_2500_nm": 40}, "ground_state": {"method": "r²SCAN", "program": "dft", "energy_above_hull_meV_per_atom": 15, "magnetic_order": "none"}, "notes_on_the_results": {"notes": ["The free electrons' plasma energy is 2.82 eV (3.8 along b, 2.4 at 3° from a and 1.8 nearly perpendicular to the ab plane). The plasmon is given for light polarised in the direction in which the crystal conducts best. That polarisation's ε₁ first rises through zero at 2.55 eV, but with an ε₂ of 9.5 that is too damped to count as a plasmon. The lowest zero that is sharp, or has little loss, is the plasmon at 14.03 eV.", "Up to 8 eV, the mean ε₂ of the transitions between bands has a local peak of 11 at 4.7 eV. For light polarised in the direction in which the crystal conducts best, the ε₂ of the transitions between bands is already over 1 at 0.3 eV, the lowest energy that is looked at, so no onset is given. A clear window, in which it stays under 1 just above the plasmon, is looked for only where the plasmon lies under 5 eV.", "At 633 nm, depending on the polarisation, the reflectance runs from 48 to 56%, a contrast of 7 points by the unrounded values.", "The absorption of a small sphere of it in water has no strong, clear peak between 0.5 and 5 eV, but rises to 46 μm² per μm³ by 5 eV. The sphere's plasmon needs ε₁ near −3.5 and a small ε₂.", "From 2.09 eV to 3.07 eV, ε₁ is negative for one polarisation and positive for another, and that is the widest of several such stretches. But to count as hyperbolic it has to be larger in size than ε₂ in both, and no such range is 0.05 eV wide. Within that stretch it comes nearest at 2.36 eV, where ε is −4.6 + 10i perpendicular to the bc plane and 2.7 + 12i along c."]}, "run_times": {"this_property": ["r²SCAN single point with independent-particle optics (14 atoms, 288 k-points, 117 empty bands, k·p interpolation between the k-points): 79 min on 4 vCPUs (Intel Xeon 6975P-C)."]}}